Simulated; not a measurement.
{"formula": "KAgO", "space_group": "I4/mmm", "property": "electronic permittivity and Born charges", "method": {"name": "HSE06 perturbation theory, with the ions held, on the structure from r²SCAN", "program": "dft", "known_error": "In our tests of HSE06 on 19 crystals without moments, the electronic permittivity was typically 2% from the measured one, and at worst 35% too low."}, "notes": ["The indices and the reflectance, at normal incidence, hold well below the gap and above the vibrations, and the polarisability is by Clausius and Mossotti's relation. A single permittivity is a mean over directions, and the single index and the reflectance follow from the mean electronic permittivity. The principal indices are listed lowest first, and the birefringence is their spread.", "Tensors have x along a and y in the plane of a and b, and a Born tensor is that of the atom at its site's listed position, with a row for each direction of the field.", "The structure's stability wasn't tested in HSE06.", "The remaining notes are on the crystal's structure and ground state.", "r²SCAN puts Cu's and Ag's filled d levels too high, so such a compound's gap is typically 0.8 to 1.5 eV too narrow, and can close."], "values": {"electronic_permittivity": 3.34, "refractive_index": 1.83, "principal_refractive_indices": [1.695, 1.89, 1.89], "birefringence": 0.195, "reflectance_below_the_gap": 0.086, "electronic_polarisability_Å3_per_formula_unit": 6.89, "electronic_permittivity_tensor": [[3.57, 0, 0], [0, 3.57, 0], [0, 0, 2.87]], "born_charges_e": [{"site": "K", "mean": 1.21, "tensor": [[0.98, 0, 0], [0, 1.34, 0], [0, 0, 1.3]]}, {"site": "Ag", "mean": 0.45, "tensor": [[0.78, -0.9, 0], [-0.9, 0.78, 0], [0, 0, -0.22]]}, {"site": "O", "mean": -1.65, "tensor": [[-1.81, 0, 0], [0, -2.06, 0], [0, 0, -1.08]]}]}, "structure": {"cell": {"a": 9.837, "c": 5.447}, "sites": [["K", "8i", 0.3213, 0, 0], ["Ag", "8h", 0.3513, 0.3513, 0], ["O", "8j", 0.2049, 0.5, 0]], "relaxed_in": "r²SCAN", "starting_structure": "a measured one from the Crystallography Open Database"}, "ground_state": {"method": "r²SCAN", "program": "dft", "energy_above_hull_meV_per_atom": 0, "magnetic_order": "none"}, "run_times": {"this_property": ["HSE06 single point (12 atoms, 24 k-points): 14 s on 16 vCPUs (AMD EPYC).", "HSE06 DFPT permittivity and Born charges with their ground state (12 atoms, 24 k-points, further k-points of its own for the field's response): 67 s on 16 vCPUs (AMD EPYC).", "Together these used 22 vCPU-minutes."]}}